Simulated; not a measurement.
{"material": "amorphous SiO₂/largely crystalline HfO₂ with an oxide layer of 75% V and 25% Zr", "family": "dipole layers between amorphous silica and largely crystalline hafnia", "design": {"dopant": "Zr", "codopant": "V", "share": 75}, "added_cations_1e14_per_cm2": {"V": 5.44, "Zr": 1.81}, "method": "Learned potentials made this structure. NEP89 quenched the two films, and PET-MAD relaxed them, and then, with every mass set to 25 u, melted the middle of the stack at 5000 K, held it at 3200 K for 4.5 ps, cooled it to 1400 K in 9 ps and then to 100 K, and relaxed it. r²SCAN at 500 eV (PAW, Γ point, dipole correction) then relaxed it for up to 12 steps, towards 0.12 eV/Å. Atoms tagged 0 stayed where the potentials put them, and those tagged 2 moved as one body. The undoped stacks' and crystalline oxides' values were calculated beforehand in the DFT code, with the same PAW files. A threshold shift is the vacuum step of a blank, which is the same stack with a layer of HfO₂, less this stack's.", "check_against_measurements": "This method missed its check: for six elements, differences between mean shifts were 0.32 V off, where 0.25 was allowed and predicting no change gives 0.44. That supports a large change's direction, and not its size. The other quantities are unchecked. No measured shift was compared for V. No measured shift was compared for Zr.", "limits": "There is no silicon channel, gate metal or fixed charge, and the layer was put at the interface by hand. The potentials have no explicit long-range electrostatics. PET-MAD's energies favour large dipoles more than r²SCAN's do, so it probably exaggerates differences between layers. The slab's free faces can set its gap. The melt's height is fixed by an assumed volume for each oxide, which the added thickness mostly repeats.", "note": "This is one small glass. Its step scatters from glass to glass by 0.6 to 1.2 V, depending on the layer, so only the mean of many is a prediction. A state's shares are as the DFT code divides it among the atoms, and another division would give other shares.", "zero_of_the_shifts": "The blank only adds HfO₂ to HfO₂, which should shift nothing, yet its vacuum step lies 0.26 ± 0.05 V from that of the stack with no layer, for an unknown cause. So the zero of these shifts is unsure by about that much, and those from the blank were mostly more negative than the measured ones. This layer's mean shift is negative from the blank and positive from the stack with no layer, so the calculation doesn't show which way it moves a threshold.", "threshold_shift_of_all_cells_V": {"mean": -0.141, "standard_error": 0.065, "cells": 125, "mean_from_the_stack_with_no_layer": 0.126}, "r2SCAN": {"vacuum_step_hafnia_less_silica_eV": -0.773, "slab_gap_eV": 1.606, "highest_filled_state_shares": {"O": 0.95, "Si": 0.0, "Hf": 0.05, "V": 0.0, "Zr": 0.0}, "lowest_empty_state_shares": {"O": 0.23, "Si": 0.0, "Hf": 0.01, "V": 0.75, "Zr": 0.0}, "threshold_shift_V": -0.234, "largest_force_left_eV_per_angstrom": 0.115, "dopants": {"V": {"effective_coordination_number": 4.01, "oxygen_bond_angstrom": 1.741, "share_of_its_oxygens_on_Si": 0.05, "share_of_its_oxygens_on_Hf": 0.64}, "Zr": {"effective_coordination_number": 4.67, "oxygen_bond_angstrom": 2.044, "share_of_its_oxygens_on_Si": 0.0, "share_of_its_oxygens_on_Hf": 0.73}}, "Si_O_Si_bridges": 47, "oxygens_on_one_Si": 2, "O_O_bonds": 0}, "structure_from_the_learned_potentials": {"cell_angstrom": [10.5, 10.5, 30.0], "elements": "O Si O Si O O O O O O Si O Si O O O O Si O Si O O O Si O O Si O O O O Si Si Si O O Si O Si O O O O O O O Si Si Si O Si O Si Si O Si O O O O Si O Si Si O O O O O O Si O O Hf O O Hf Hf Hf Hf O Hf O O Hf O Hf Hf Hf Hf O Hf O O O Hf O O Hf Hf O O O O O O O O O O O Hf Hf O O O O O Hf O Hf Hf O Hf Hf O O O Hf O O O O O O O Hf O O O O O O O V O O O O O O Zr O O O O O V V Zr O V O O O V V O O O O", "tags": "011100111010010010100100011001100000111000110001110100000111101111111011211212222112122221111221122112222122121211212221211211122221121111121211111111111111111111111111111", "positions_angstrom": [[3.092, 1.121, 7.695], [0.354, 8.63, 11.442], [5.304, 6.018, 9.949], [5.971, 9.321, 10.993], [2.183, 6.984, 5.904], [3.866, 6.94, 7.944], [1.833, 2.256, 9.641], [10.244, 8.17, 10.009], [2.773, 0.836, 11.679], [9.058, 6.115, 8.613], [2.857, 9.919, 10.872], [5.565, 9.463, 7.537], [1.804, 0.98, 8.66], [0.128, 5.67, 10.562], [3.583, 2.873, 5.881], [0.832, 9.074, 6.542], [9.0, 1.545, 10.32], [8.568, 6.41, 7.103], [2.029, 10.119, 9.491], [7.041, 9.083, 8.098], [3.903, 4.361, 8.178], [10.345, 7.479, 12.487], [1.005, 6.893, 8.215], [4.42, 4.039, 6.664], [9.868, 6.897, 6.213], [5.88, 7.919, 11.819], [6.409, 1.764, 11.878], [9.535, 0.22, 5.534], [8.294, 2.97, 8.164], [0.538, 2.214, 11.817], [4.414, 9.618, 10.613], [8.001, 0.454, 6.067], [0.483, 0.132, 6.269], [3.167, 1.306, 6.09], [6.786, 10.088, 5.329], [8.024, 4.979, 6.48], [2.852, 5.13, 11.742], [6.818, 5.553, 12.131], [7.94, 4.408, 12.012], [7.524, 7.674, 7.345], [7.779, 2.079, 5.888], [0.487, 0.898, 7.716], [6.913, 9.012, 9.698], [9.31, 4.971, 12.734], [7.997, 10.326, 7.596], [5.934, 3.531, 6.87], [3.774, 6.914, 6.3], [8.001, 2.702, 9.739], [2.048, 2.231, 11.251], [1.998, 8.72, 11.576], [7.532, 3.424, 6.812], [4.207, 5.814, 12.328], [3.947, 5.738, 9.051], [5.308, 9.598, 5.94], [4.627, 8.132, 5.588], [0.841, 7.464, 6.692], [4.285, 0.281, 5.522], [6.498, 2.214, 10.275], [6.63, 0.109, 11.763], [10.318, 10.122, 11.64], [9.835, 1.149, 11.644], [4.343, 5.45, 5.836], [10.368, 6.691, 9.35], [5.546, 6.346, 11.543], [8.298, 4.118, 10.461], [1.548, 5.482, 12.654], [2.911, 3.495, 11.747], [2.778, 5.638, 10.182], [9.33, 10.452, 15.348], [1.712, 0.873, 5.457], [0.046, 5.881, 12.172], [5.204, 1.777, 12.974], [3.707, 3.129, 22.664], [9.353, 10.146, 17.383], [0.231, 8.629, 17.37], [8.907, 8.375, 24.619], [1.212, 8.59, 19.233], [10.204, 3.124, 24.247], [2.293, 8.376, 23.146], [4.956, 3.124, 24.248], [6.428, 10.124, 22.857], [5.133, 1.265, 14.859], [0.062, 10.406, 19.116], [8.956, 6.624, 22.661], [9.238, 10.221, 20.66], [8.907, 1.377, 24.619], [10.204, 6.624, 24.247], [10.205, 10.123, 24.248], [7.541, 1.374, 23.143], [9.269, 6.6, 20.631], [2.746, 8.432, 20.831], [3.853, 10.313, 20.6], [2.683, 7.317, 18.489], [8.956, 10.123, 22.662], [3.658, 8.377, 24.622], [6.528, 5.0, 19.526], [1.26, 2.984, 19.876], [3.658, 4.881, 24.623], [2.292, 4.878, 23.147], [2.573, 5.903, 16.925], [8.06, 4.59, 16.9], [0.848, 4.875, 24.669], [3.658, 1.378, 24.621], [8.908, 4.876, 24.62], [1.179, 6.626, 22.858], [5.611, 9.789, 19.744], [8.958, 3.125, 22.66], [6.101, 8.374, 24.667], [7.606, 1.197, 20.925], [6.429, 3.124, 22.858], [0.72, 3.923, 17.325], [4.955, 10.124, 24.248], [3.356, 3.201, 20.438], [7.822, 8.281, 20.879], [6.1, 1.374, 24.67], [2.799, 10.163, 18.833], [1.179, 3.125, 22.86], [1.179, 10.126, 22.859], [7.542, 4.874, 23.143], [6.541, 3.218, 18.534], [2.291, 1.376, 23.147], [6.866, 8.283, 18.927], [10.38, 8.444, 20.792], [7.541, 8.375, 23.144], [3.571, 6.319, 20.1], [2.448, 4.95, 21.088], [7.711, 5.056, 21.036], [3.707, 10.126, 22.663], [4.955, 6.624, 24.247], [6.428, 6.624, 22.856], [3.708, 6.627, 22.663], [5.49, 6.809, 19.456], [8.545, 2.611, 15.324], [0.85, 8.375, 24.671], [10.25, 4.801, 21.095], [10.259, 1.412, 21.314], [6.571, 1.168, 19.233], [2.617, 1.342, 21.112], [7.8, 1.405, 17.437], [0.85, 1.374, 24.671], [4.942, 0.788, 17.373], [6.1, 4.873, 24.669], [4.912, 4.568, 20.552], [0.728, 6.243, 16.3], [7.371, 3.068, 16.818], [8.969, 1.228, 13.01], [3.835, 7.115, 15.725], [0.047, 1.459, 17.053], [5.25, 9.737, 14.856], [8.043, 6.462, 18.912], [4.759, 1.705, 19.99], [1.895, 2.85, 15.811], [6.019, 2.847, 15.766], [0.603, 2.185, 14.446], [8.016, 10.059, 18.98], [3.016, 9.594, 16.391], [3.292, 1.438, 15.401], [10.185, 3.089, 20.865], [3.304, 0.536, 17.394], [9.656, 6.826, 17.332], [9.434, 2.918, 19.262], [4.472, 8.657, 16.022], [8.221, 8.343, 17.204], [5.491, 8.516, 17.315], [7.328, 2.991, 12.548], [9.54, 1.479, 14.638], [0.436, 2.598, 18.292], [2.421, 2.048, 17.745], [3.263, 4.867, 18.595], [0.13, 6.684, 19.055], [2.912, 4.418, 15.589]]}, "structure_after_r2SCAN": {"cell_angstrom": [10.5, 10.5, 30.0], "elements": "O Si O Si O O O O O O Si O Si O O O O Si O Si O O O Si O O Si O O O O Si Si Si O O Si O Si O O O O O O O Si Si Si O Si O Si Si O Si O O O O Si O Si Si O O O O O O Si O O Hf O O Hf Hf Hf Hf O Hf O O Hf O Hf Hf Hf Hf O Hf O O O Hf O O Hf Hf O O O O O O O O O O O Hf Hf O O O O O Hf O Hf Hf O Hf Hf O O O Hf O O O O O O O Hf O O O O O O O V O O O O O O Zr O O O O O V V Zr O V O O O V V O O O O", "tags": "011100111010010010100100011001100000111000110001110100000111101111111011211212222112122221111221122112222122121211212221211211122221121111121211111111111111111111111111111", "positions_angstrom": [[3.092, 1.121, 7.695], [0.387, 8.612, 11.449], [5.316, 6.003, 9.931], [5.982, 9.307, 10.992], [2.183, 6.984, 5.904], [3.866, 6.94, 7.944], [1.807, 2.239, 9.66], [10.247, 8.164, 10.023], [2.821, 0.812, 11.657], [9.058, 6.115, 8.613], [2.882, 9.897, 10.846], [5.565, 9.463, 7.537], [1.804, 0.98, 8.66], [0.147, 5.668, 10.557], [3.583, 2.873, 5.881], [0.832, 9.074, 6.542], [9.059, 1.53, 10.354], [8.568, 6.41, 7.103], [2.043, 10.112, 9.475], [7.041, 9.083, 8.098], [3.903, 4.361, 8.178], [10.4, 7.456, 12.498], [1.005, 6.893, 8.215], [4.42, 4.039, 6.664], [9.868, 6.897, 6.213], [5.901, 7.897, 11.804], [6.446, 1.754, 11.932], [9.535, 0.22, 5.534], [8.294, 2.97, 8.164], [0.59, 2.173, 11.896], [4.431, 9.58, 10.58], [8.001, 0.454, 6.067], [0.483, 0.132, 6.269], [3.167, 1.306, 6.09], [6.786, 10.088, 5.329], [8.024, 4.979, 6.48], [2.892, 5.101, 11.733], [6.87, 5.544, 12.087], [7.992, 4.396, 12.011], [7.524, 7.674, 7.345], [7.779, 2.079, 5.888], [0.487, 0.898, 7.716], [6.932, 9.017, 9.697], [9.356, 4.957, 12.739], [7.997, 10.326, 7.596], [5.934, 3.531, 6.87], [3.774, 6.914, 6.3], [8.046, 2.674, 9.754], [2.074, 2.205, 11.263], [2.031, 8.695, 11.55], [7.532, 3.424, 6.812], [4.254, 5.773, 12.314], [3.947, 5.738, 9.051], [5.308, 9.598, 5.94], [4.627, 8.132, 5.588], [0.841, 7.464, 6.692], [4.285, 0.281, 5.522], [6.55, 2.191, 10.317], [6.609, 0.093, 11.789], [10.358, 10.101, 11.674], [9.869, 1.127, 11.701], [4.343, 5.45, 5.836], [10.37, 6.69, 9.351], [5.582, 6.322, 11.523], [8.36, 4.089, 10.467], [1.587, 5.447, 12.639], [2.958, 3.469, 11.722], [2.789, 5.637, 10.186], [9.434, 10.661, 15.586], [1.712, 0.873, 5.457], [0.088, 5.863, 12.169], [5.272, 1.8, 13.071], [3.75, 3.38, 22.916], [9.448, 10.401, 17.634], [0.312, 8.892, 17.648], [8.95, 8.626, 24.871], [1.279, 8.834, 19.505], [10.247, 3.375, 24.499], [2.336, 8.628, 23.398], [4.999, 3.376, 24.501], [6.471, 10.376, 23.109], [5.147, 1.438, 15.0], [0.15, 10.71, 19.389], [9.0, 6.875, 22.913], [9.305, 10.48, 20.918], [8.95, 1.628, 24.871], [10.247, 6.875, 24.499], [10.248, 10.375, 24.5], [7.584, 1.626, 23.395], [9.299, 6.841, 20.88], [2.815, 8.678, 21.1], [3.937, 10.579, 20.87], [2.704, 7.505, 18.781], [8.999, 10.375, 22.914], [3.701, 8.629, 24.874], [6.567, 5.248, 19.771], [1.331, 3.217, 20.161], [3.701, 5.132, 24.875], [2.335, 5.129, 23.399], [2.618, 6.059, 17.228], [8.162, 4.712, 17.024], [0.892, 5.126, 24.921], [3.701, 1.629, 24.874], [8.951, 5.127, 24.872], [1.222, 6.878, 23.11], [5.692, 10.046, 19.983], [9.001, 3.376, 22.913], [6.144, 8.625, 24.919], [7.668, 1.459, 21.174], [6.472, 3.375, 23.11], [0.81, 4.132, 17.667], [4.998, 10.375, 24.5], [3.442, 3.462, 20.674], [7.878, 8.514, 21.115], [6.143, 1.626, 24.922], [2.905, 10.379, 19.098], [1.222, 3.376, 23.112], [1.222, 10.378, 23.111], [7.585, 5.126, 23.396], [6.59, 3.472, 18.721], [2.334, 1.627, 23.4], [6.93, 8.536, 19.174], [10.434, 8.708, 21.047], [7.584, 8.626, 23.396], [3.641, 6.578, 20.401], [2.509, 5.192, 21.343], [7.761, 5.3, 21.272], [3.75, 10.377, 22.916], [4.998, 6.875, 24.499], [6.471, 6.875, 23.109], [3.751, 6.879, 22.915], [5.554, 7.066, 19.738], [8.48, 2.681, 15.381], [0.893, 8.626, 24.923], [10.297, 5.047, 21.384], [10.312, 1.663, 21.633], [6.65, 1.421, 19.484], [2.694, 1.587, 21.358], [7.926, 1.668, 17.678], [0.893, 1.625, 24.923], [5.025, 1.012, 17.634], [6.143, 5.125, 24.921], [4.993, 4.821, 20.847], [0.787, 6.472, 16.6], [7.391, 3.247, 17.001], [9.003, 1.192, 13.07], [3.89, 7.272, 16.042], [0.218, 1.693, 17.29], [5.26, 9.925, 15.101], [8.086, 6.673, 19.12], [4.855, 1.953, 20.266], [1.854, 2.956, 16.067], [6.024, 2.991, 15.95], [0.58, 2.356, 14.622], [8.096, 10.322, 19.231], [3.078, 9.783, 16.671], [3.325, 1.618, 15.623], [10.26, 3.336, 21.188], [3.396, 0.747, 17.655], [9.715, 7.093, 17.584], [9.516, 3.137, 19.561], [4.511, 8.835, 16.287], [8.294, 8.622, 17.46], [5.554, 8.738, 17.567], [7.378, 2.992, 12.569], [9.532, 1.607, 14.708], [0.499, 2.805, 18.606], [2.531, 2.254, 18.012], [3.375, 5.062, 18.886], [0.162, 6.94, 19.328], [2.835, 4.557, 15.88]]}, "run_times": ["melt and quench of 2 cells with the learned potential PET-MAD, 64 runs (171 atoms): 2,370 to 6,006 s each on 4 vCPUs (AMD EPYC, Intel Xeon).", "r²SCAN relaxation, 128 runs (171 atoms): 114 to 1,258 s each on 16 vCPUs (AMD EPYC, Intel Xeon).", "HSE06 single point, 3 runs (171 atoms): 1,173 to 1,382 s each on 16 vCPUs (Intel Xeon)."]}